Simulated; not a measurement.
{"material": "ZrO2 with Ti on 6.25% of the cation sites, as a (001) film at +3% biaxial strain", "series": ["Fluorite oxides with 2 Ti on cation sites, in a cell of 32 formula units, as a (001) film at +3% strain: the host changes", "ZrO2 with 2 X on cation sites, in a cell of 32 formula units, as a (001) film at +3% strain: the element X changes", "ZrO2 with 2 Ti on cation sites, in a cell of 32 formula units, as a (001) film: the strain changes"], "method": "Plane-wave PAW DFT in our DFT code, with static nuclei, in a neutral periodic cell of 32 formula units, Zr30Ti2O64. Structures were searched with the learned potential PET-MAD, which also proposed the steps, and relaxed on r²SCAN+rVV10's forces at the k-point (¼, ¼, ¼). Values in r²SCAN, PBEsol and LDA are each relaxed again in that functional, on its own lattice, and HSE06's are single points on the r²SCAN+rVV10 structures. Energies, gaps and charges are taken on four k-points that include Γ, after a search for lower electronic states, which also tries spin in the main method, and in the others if the gap is narrow. A gap is between the last filled and the first empty level there, a defect's included. The smooth cutoff is centred at 570 eV, or 510 eV in HSE06. The film is a bulk cell with no surfaces, whose plane is held at this strain from the same composition's stress-free polar phase (positive is tensile). It can stretch and shear out of that plane. The polar phase's long axis is a, its polar and spacer layers alternate along b, and its polar axis is c. Space groups are those of the pure oxides. The starting state was tested for a plateau by relaxing its atoms further, towards 0.001 eV/Å, and then its cell if they moved, and any fall of over 0.5 meV per formula unit was kept. The reversed states and any minimum on a route weren't tested so. The cations are in one fixed quasi-random arrangement. Coordinations are Hoppe's effective ones, with their weighted bond lengths. The dopants' and vacancies' sites aren't searched again in the reversed state, so it can differ in energy. Uniform reversal is a climbing elastic band on which the rows of anions along c are held in step, as is the ions' net shift along a and b. The atoms are otherwise free. A barrier is its top over the starting state. That top wasn't tested for a second unstable direction, so a lower way may lie beside it. The polarisation is half the charge that a reversal moves along c, by Berry phases. Those phases, and the images' and the reversed state's energies, are at (¼, ¼, ¼). The steepest slope is the field along c at which the band's own path would run downhill throughout. Nothing is relaxed in a field, so it only estimates the intrinsic coercive field. Real films switch by nuclei and moving walls, at lower fields. The free path holds no atoms, and its barrier depends on the cell's size. It was searched with PET-MAD, on which its way between the saddles rests. The other methods have only the saddle that is highest in the main one.", "known_errors": ["The checks against measurements give mean differences, for r²SCAN+rVV10 unless another method is named. Our marks were set beforehand. A value's is in brackets, and changes between compositions or stresses have to be within 50% of their size, with 80% going the right way.", "The polarisation by the tetragonal route, against spontaneous ones inferred from Y-doped HfO2 films: 12% off on 3 values (mark 20%). This met our marks.", "That polarisation, against √3 times the remanent one of (111) HfO2 films with Ce, Y or Zr: 2.1 times as large on 5 values (mark 20%); the changes are 46% off; 2 of 2 go the right way. This missed our marks. A remanent value counts only the part of a film that is polar and switches.", "The steepest slope of a uniform reversal's energy against its polarisation, on the route where it's least, against the coercive fields along c of (111) HfO2 films with Ce, Y or Zr: 7.7 times as large on 5 values (mark 50%). This missed our marks. Films switch by nuclei and moving walls.", "Barriers have no measured values. Other dopants weren't checked, nor the effects of vacancies or strain.", "VASP's r²SCAN+rVV10 differs by 4% on 22 barriers (of 74 meV per formula unit on average).", "In undoped crystals, on 24 barriers (of 106 meV per formula unit on average), the differences from the RPA are 5% for r²SCAN+rVV10, 7% for r²SCAN, 5% for PBEsol, 9% for LDA and 12% for HSE06.", "The free path is searched twice, the second time harder, and the lower sound one is kept. ", "Our DFT code warns that the Berry phases' mesh is coarse, but 2×2×4 k-points changed 15 polarisations by 0.3% at most.", "Another quasi-random arrangement of the dopants changed 48 uniform barriers by 11% on average, and 37 meV per formula unit at most."], "doubts": ["Some of these results are doubtful; see the notes after them."], "starting_state": {"r²SCAN+rVV10": {"a_b_c_A": [5.422, 5.192, 4.998], "angles_deg": [90.6, 89.5, 90.0], "volume_per_cation_site_A3": 35.17, "by_element": {"Ti": {"coordination": 5.2, "bond_A": 1.966, "bader_charge_e": 2.35}, "Zr": {"coordination": 6.2, "bond_A": 2.145, "bader_charge_e": 2.69}, "O": {"coordination": 3.1, "bond_A": 2.132, "bader_charge_e": -1.33}}, "mean_anion_shifts_from_fluorite_A": {"tetragonal_along_a": 0.419, "polar_along_c": 0.21, "antipolar_along_c": 0.252}, "mean_stress_in_the_plane_GPa": 9.3}, "gap_eV": {"r²SCAN+rVV10": 3.53, "HSE06": 4.79}}, "uniform_reversal": {"by the tetragonal structure": {"motion": "The threefold oxygens go back through their fluorite sites, and the same layers end polar.", "barrier_meV_per_formula_unit": null, "polarisation_uC_per_cm2": {"r²SCAN+rVV10": 35.6, "PBEsol": 37.1, "LDA": 42.8}, "reversed_state's_energy_meV_per_formula_unit": {"r²SCAN+rVV10": 4.0, "PBEsol": 3.6, "LDA": 3.4}, "no_field": "The r²SCAN+rVV10 band left this route.", "r²SCAN+rVV10": {"tetragonal_minimum": "none, so the band may pass by other structures", "note": "A structure on the way lies below both polar states, so they're only metastable against it.", "anions'_mean_travel_against_the_cations_A": 0.427, "effective_charge_of_an_anion_over_that_travel_e": -1.83, "images": {"charge_switched_uC_per_cm2": [0.0, 3.8, 7.7, 12.3, 17.9, 23.3, 28.3, 32.4, 35.4, 35.4, 35.5, 35.5, 35.6, 35.5, 35.4, 35.2, 34.9, 34.5, 33.4, 38.7, 43.5, 49.3, 55.7, 60.7, 64.6, 68.1, 71.3], "energy_meV_per_formula_unit": [0.0, 0.4, -1.8, -6.5, -12.3, -24.2, -44.6, -66.3, -70.2, -52.6, -31.2, -11.0, 3.4, 10.7, 8.9, -0.8, -18.9, -41.6, -65.6, -53.1, -30.5, -12.6, -3.7, 2.2, 6.4, 5.7, 4.0], "largest_force_left_eV_per_A": 0.07}}, "top": {"r²SCAN+rVV10": {"a_b_c_A": [5.422, 5.192, 5.042], "angles_deg": [90.2, 83.9, 90.0], "volume_per_cation_site_A3": 35.28, "by_element": {"Ti": {"coordination": 4.3, "bond_A": 1.902, "bader_charge_e": 2.33}, "Zr": {"coordination": 5.9, "bond_A": 2.125, "bader_charge_e": 2.68}, "O": {"coordination": 2.9, "bond_A": 2.111, "bader_charge_e": -1.33}}, "mean_anion_shifts_from_fluorite_A": {"tetragonal_along_a": 0.386, "polar_along_c": -0.003, "antipolar_along_c": -0.004}, "mean_stress_in_the_plane_GPa": 6.7}, "gap_eV": {"r²SCAN+rVV10": 3.84, "HSE06": 5.11}}}, "with the layers changing roles": {"motion": "The spacer layers turn polar as the polar ones turn into spacers. Halfway is the Pbcn structure, or the tetragonal one where the antipolar shift vanishes.", "barrier_meV_per_formula_unit": {"r²SCAN+rVV10": 0.3}, "HSE06_along_the_band": {"about": "The r²SCAN+rVV10 top is image 11, where the start is 0. HSE06 was run on each inner image whose r²SCAN+rVV10 energy over the start is positive and exceeds 80% of HSE06's at that top, and its highest counts as its top. Its own path wasn't relaxed.", "energy_by_image_meV_per_formula_unit": {"11": -3.2}}, "polarisation_uC_per_cm2": {"r²SCAN+rVV10": 35.0, "PBEsol": 36.5, "LDA": 42.4}, "steepest_slope_as_a_field_there_and_back_MV_per_cm": {"r²SCAN+rVV10": [25.9, 24.2], "PBEsol": [38.4, 26.8]}, "reversed_state's_energy_meV_per_formula_unit": {"r²SCAN+rVV10": 0.0, "PBEsol": 0.0, "LDA": 0.0}, "no_field": "In LDA the band takes another way, or is too irregular for one.", "antipolar_shift_near_halfway_A": {"r²SCAN+rVV10": 0.26, "PBEsol": 0.28, "LDA": 0.26}, "r²SCAN+rVV10": {"note": "A structure on the way lies below both polar states, so they're only metastable against it.", "anions'_mean_travel_against_the_cations_A": 0.42, "effective_charge_of_an_anion_over_that_travel_e": -1.83, "images": {"charge_switched_uC_per_cm2": [0.0, 7.3, 16.8, 25.3, 31.3, 38.3, 43.0, 48.2, 53.5, 58.0, 62.0, 66.5, 70.0], "energy_meV_per_formula_unit": [0.0, -0.8, -9.6, -31.1, -61.2, -64.2, -38.9, -20.4, -11.9, -7.1, -2.0, 0.3, 0.0], "largest_force_left_eV_per_A": 0.03}}, "top": {"r²SCAN+rVV10": {"a_b_c_A": [5.422, 5.192, 5.008], "angles_deg": [90.6, 88.5, 90.0], "volume_per_cation_site_A3": 35.23, "by_element": {"Ti": {"coordination": 5.2, "bond_A": 1.963, "bader_charge_e": 2.35}, "Zr": {"coordination": 6.2, "bond_A": 2.141, "bader_charge_e": 2.69}, "O": {"coordination": 3.1, "bond_A": 2.128, "bader_charge_e": -1.33}}, "mean_anion_shifts_from_fluorite_A": {"tetragonal_along_a": 0.423, "polar_along_c": -0.19, "antipolar_along_c": 0.255}, "mean_stress_in_the_plane_GPa": 8.6}, "gap_eV": {"r²SCAN+rVV10": 3.52, "HSE06": 4.78}}}, "across the cation planes": {"motion": "The threefold oxygens go on through a plane of cations, by the Pbcm structure. That moves charge the opposite way to the other two routes.", "barrier_meV_per_formula_unit": {"r²SCAN+rVV10": 155.8, "PBEsol": 153.8, "LDA": 129.1, "HSE06": 211.5}, "polarisation_uC_per_cm2": {"r²SCAN+rVV10": 78.9, "PBEsol": 78.0, "LDA": 73.9}, "steepest_slope_as_a_field_there_and_back_MV_per_cm": {"r²SCAN+rVV10": [14.2, 14.1], "PBEsol": [14.1, 14.1], "LDA": [13.0, 13.0]}, "reversed_state's_energy_meV_per_formula_unit": {"r²SCAN+rVV10": 0.2, "PBEsol": 0.2, "LDA": 0.2}, "r²SCAN+rVV10": {"anions'_mean_travel_against_the_cations_A": 0.83, "effective_charge_of_an_anion_over_that_travel_e": -2.09, "images": {"charge_switched_uC_per_cm2": [0.0, 9.1, 21.3, 37.2, 56.7, 78.9, 100.8, 120.3, 136.7, 148.8, 157.7], "energy_meV_per_formula_unit": [0.0, 8.1, 39.6, 88.1, 134.5, 155.7, 135.3, 89.0, 38.9, 8.1, 0.2], "largest_force_left_eV_per_A": 0.03}}, "top": {"r²SCAN+rVV10": {"a_b_c_A": [5.422, 5.192, 4.803], "volume_per_cation_site_A3": 33.8, "by_element": {"Ti": {"coordination": 5.5, "bond_A": 2.011, "bader_charge_e": 2.33}, "Zr": {"coordination": 6.6, "bond_A": 2.177, "bader_charge_e": 2.68}, "O": {"coordination": 3.2, "bond_A": 2.154, "bader_charge_e": -1.33}}, "mean_anion_shifts_from_fluorite_A": {"tetragonal_along_a": 0.371, "polar_along_c": 0.6, "antipolar_along_c": 0.6}, "mean_stress_in_the_plane_GPa": 14.6}, "gap_eV": {"r²SCAN+rVV10": 2.96, "HSE06": 4.23}}}}, "easiest_uniform_route": {"r²SCAN+rVV10": "with the layers changing roles"}, "lowest_free_path_found": {"search": "PET-MAD relaxed 14 paths, towards 3 reversed states. The one that was kept, by its r²SCAN+rVV10 top, began as the route with the layers changing roles, taken as a moving front. It has 1 high summit in PET-MAD, of which r²SCAN+rVV10 refined 1.", "barrier_meV_per_formula_unit": {"r²SCAN+rVV10": 0.1, "LDA": 2.1}, "note": "Its rows of oxygen are in step at its top, as at a saddle of uniform reversal, though a single atom can lead the motion there.", "PET-MAD": {"deepest_well_on_the_way_under_both_polar_states_meV_per_formula_unit": 86}, "r²SCAN+rVV10": {"barrier_eV_per_cell": 0.0, "rows_of_oxygen_at_the_top": {"under a fifth of the way": 0, "on their way": 0, "over four fifths of the way": 16}}, "top": {"r²SCAN+rVV10": {"a_b_c_A": [5.422, 5.192, 5.003], "angles_deg": [90.6, 88.9, 90.0], "volume_per_cation_site_A3": 35.2, "by_element": {"Ti": {"coordination": 5.2, "bond_A": 1.964, "bader_charge_e": 2.35}, "Zr": {"coordination": 6.2, "bond_A": 2.143, "bader_charge_e": 2.69}, "O": {"coordination": 3.1, "bond_A": 2.13, "bader_charge_e": -1.33}}, "mean_anion_shifts_from_fluorite_A": {"tetragonal_along_a": 0.421, "polar_along_c": -0.2, "antipolar_along_c": 0.253}, "mean_stress_in_the_plane_GPa": 9.0}, "gap_eV": {"r²SCAN+rVV10": 3.52, "HSE06": 4.78}}}, "changes": {"from": "ZrO2 with Ti on 6.25% of the cation sites, as a (001) film at 0% biaxial strain", "the barrier to uniform reversal with the layers changing roles, in meV per formula unit": "Not compared, as the two cases' bands pass by different structures halfway.", "the barrier to uniform reversal across the cation planes, in meV per formula unit": {"r²SCAN+rVV10": 35.1, "PBEsol": 29.0, "LDA": 9.5, "HSE06": 55.9, "methods_agree_on_the_sign": "yes among these, but the polar phase isn't kept in r²SCAN"}, "the barrier on the lowest free path found, in meV per formula unit": {"r²SCAN+rVV10": -28.1, "LDA": -28.4, "methods_agree_on_the_sign": "yes among these, but the polar phase isn't kept in r²SCAN, and there is no value in PBEsol", "note": "The two paths differ in kind, as only one has its rows in step at its top."}, "the polarisation that reverses by the tetragonal structure, in μC/cm²": {"r²SCAN+rVV10": -17.0, "PBEsol": -16.6, "LDA": -14.0, "methods_agree_on_the_sign": "yes among these, but the polar phase isn't kept in r²SCAN"}, "the polarisation that reverses across the cation planes, in μC/cm²": {"r²SCAN+rVV10": 10.4, "PBEsol": 10.1, "LDA": 7.2, "methods_agree_on_the_sign": "yes among these, but the polar phase isn't kept in r²SCAN"}}, "r²SCAN+rVV10_structure_at_the_top_with_the_layers_changing_roles": {"cell_A": [[10.844, 0.0, 0.0], [0.0, 10.383, 0.0], [0.269, -0.106, 10.011]], "fractional_positions": {"Ti": "0.0257 0.9991 0.0118; 0.2244 0.5132 0.2706", "Zr": "0.0158 0.9922 0.5345; 0.9830 0.2363 0.2599; 0.9850 0.2612 0.7765; 0.0116 0.4918 0.0320; 0.0217 0.4936 0.5210; 0.9811 0.7615 0.2753; 0.9896 0.7562 0.7798; 0.2267 0.9976 0.2735; 0.2415 0.0051 0.7715; 0.2601 0.2683 0.0390; 0.2711 0.2632 0.5253; 0.2329 0.4958 0.7783; 0.2628 0.7620 0.0250; 0.2623 0.7577 0.5285; 0.5111 0.9928 0.0277; 0.5116 0.9883 0.5327; 0.4878 0.2452 0.2726; 0.4820 0.2600 0.7819; 0.5095 0.4955 0.0360; 0.5239 0.4897 0.5284; 0.4845 0.7522 0.2775; 0.4855 0.7485 0.7727; 0.7291 0.9904 0.2815; 0.7321 0.0052 0.7724; 0.7551 0.2554 0.0270; 0.7728 0.2596 0.5256; 0.7396 0.5035 0.2694; 0.7363 0.4950 0.7806; 0.7617 0.7604 0.0272; 0.7683 0.7586 0.5364", "O": "0.1662 0.1068 0.1099; 0.0669 0.0972 0.3626; 0.1788 0.0987 0.6041; 0.0662 0.0961 0.8560; 0.1032 0.3633 0.1566; 0.1789 0.3938 0.4057; 0.1100 0.3600 0.6489; 0.1390 0.3625 0.9033; 0.1752 0.6008 0.1082; 0.0684 0.5992 0.3493; 0.1781 0.6000 0.6119; 0.0695 0.6004 0.8640; 0.0944 0.8725 0.1461; 0.1423 0.8600 0.3997; 0.1113 0.8616 0.6537; 0.1544 0.8750 0.9028; 0.4193 0.1571 0.1033; 0.3153 0.1510 0.3541; 0.4236 0.1463 0.6181; 0.3151 0.1596 0.8635; 0.3485 0.4008 0.1725; 0.4259 0.3574 0.4240; 0.3602 0.3906 0.6619; 0.3887 0.3909 0.9153; 0.4257 0.6601 0.1032; 0.3141 0.6416 0.3520; 0.4286 0.6525 0.6010; 0.3180 0.6546 0.8545; 0.3498 0.8934 0.1524; 0.3930 0.8794 0.4060; 0.3583 0.8858 0.6544; 0.4017 0.8837 0.9033; 0.6684 0.1022 0.1145; 0.5638 0.0913 0.3610; 0.6783 0.0959 0.6006; 0.5674 0.1023 0.8589; 0.6031 0.3645 0.1578; 0.6701 0.3782 0.4085; 0.6117 0.3587 0.6565; 0.6393 0.3648 0.9076; 0.6732 0.6006 0.1055; 0.5677 0.5942 0.3534; 0.6787 0.6003 0.6138; 0.5683 0.5966 0.8602; 0.5978 0.8646 0.1562; 0.6431 0.8576 0.4088; 0.6083 0.8634 0.6591; 0.6533 0.8753 0.9090; 0.9236 0.1301 0.0930; 0.8172 0.1503 0.3512; 0.9275 0.1516 0.6112; 0.8154 0.1618 0.8526; 0.8537 0.3760 0.1540; 0.9217 0.3672 0.4047; 0.8616 0.3931 0.6524; 0.8899 0.3931 0.9037; 0.9189 0.6428 0.1141; 0.8214 0.6506 0.3659; 0.9333 0.6563 0.6058; 0.8200 0.6590 0.8536; 0.8399 0.8702 0.1707; 0.8935 0.8884 0.4127; 0.8611 0.8900 0.6663; 0.9118 0.8866 0.9243"}}, "notes_on_the_results": {"doubts": ["In r²SCAN, the polar phase relaxed to a structure nearer to the monoclinic phase. It ended 0.09 Å rms from the pure monoclinic phase, with 0 atoms over 0.7 Å from its sites, and 13% of the way to the Pbcn phase.", "In r²SCAN+rVV10 the band by the tetragonal structure falls into another phase, and has its top between two forms of that, so its top (10.5 meV per formula unit) isn't counted as this route's barrier, and nor are the other methods'.", "In r²SCAN+rVV10 the band with the layers changing roles passes through a structure 64 meV per formula unit below both polar states. The barrier that is given counts from the start, and the climb out of that structure is larger.", "On the route with the layers changing roles none of HSE06's inner points lies above the start, so it's given no barrier.", "The structure found as the top of the route with the layers changing roles lies no higher than an end of its path in PBEsol (0.0 meV per formula unit), so it's no top there, and isn't given as a barrier.", "In r²SCAN+rVV10 the band with the layers changing roles runs downhill from its start, so the starting state may be only a shoulder, and no minimum.", "In LDA the band with the layers changing roles settled on another way than in r²SCAN+rVV10, so its top (3.5 meV per formula unit) isn't counted as this route's barrier.", "In PET-MAD the free path passes through a structure 86 meV per formula unit below both polar states. The barrier that is given counts from the start, and the climb out of that structure is larger.", "The structure found as the free path's top lies no higher than an end of its path in PBEsol (0.0 meV per formula unit) and HSE06 (-1.6 meV per formula unit), so it's no top there, and isn't given as a barrier."]}, "run_times": ["tighter r²SCAN+rVV10 relaxations of the phases in our DFT code, 5 runs (96 atoms): 56 to 129 s each on 8 vCPUs (AMD EPYC, Intel Xeon).", "one route's r²SCAN+rVV10 relaxations and elastic bands in our DFT code, with starts and steps from PET-MAD, 3 runs (96 atoms): 1,052 to 2,914 s each on 8 vCPUs (AMD EPYC, Intel Xeon).", "a search for paths with PET-MAD, and its r²SCAN+rVV10 saddles in our DFT code, 2 runs (96 atoms): 821 to 3,306 s each on 16 vCPUs (AMD EPYC, Intel Xeon).", "r²SCAN+rVV10 single points in our DFT code, with a search for lower electronic states and Bader charges (96 atoms): 1,060 s on 8 vCPUs (AMD EPYC).", "the phases, bands and saddle relaxed again in r²SCAN, in our DFT code, with steps from PET-MAD (96 atoms): 371 s on 8 vCPUs (Intel Xeon).", "tighter r²SCAN relaxations of the phases in our DFT code (96 atoms): 229 s on 8 vCPUs (Intel Xeon).", "r²SCAN single points in our DFT code, with a search for lower electronic states (96 atoms): 458 s on 8 vCPUs (Intel Xeon).", "the phases, bands and saddle relaxed again in PBEsol, in our DFT code, with steps from PET-MAD (96 atoms): 3,407 s on 8 vCPUs (Intel Xeon).", "tighter PBEsol relaxations of the phases in our DFT code (96 atoms): 192 s on 8 vCPUs (AMD EPYC).", "PBEsol single points in our DFT code, with a search for lower electronic states (96 atoms): 227 s on 8 vCPUs (Intel Xeon).", "the phases, bands and saddle relaxed again in LDA, in our DFT code, with steps from PET-MAD (96 atoms): 4,155 s on 8 vCPUs (Intel Xeon).", "tighter LDA relaxations of the phases in our DFT code (96 atoms): 254 s on 8 vCPUs (Intel Xeon).", "LDA single points in our DFT code, with a search for lower electronic states (96 atoms): 142 s on 8 vCPUs (AMD EPYC 9755).", "HSE06 single points in our DFT code, with a search for lower electronic states, 2 runs (96 atoms): 19 to 54 s each on one H100.", "r²SCAN+rVV10 single points in our DFT code, with a search for lower electronic states and Berry phases (96 atoms): 2,887 s on 8 vCPUs (Intel Xeon).", "PBEsol single points in our DFT code, with a search for lower electronic states and Berry phases (96 atoms): 893 s on 8 vCPUs (Intel Xeon).", "LDA single points in our DFT code, with a search for lower electronic states and Berry phases (96 atoms): 1,029 s on 8 vCPUs (Intel Xeon)."]}